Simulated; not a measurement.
{"formula": "Zr6C2O", "space_group": "Pnnm", "property": "optical response and colour of a metal", "method": {"name": "r²SCAN", "program": "dft", "known_error": "In our tests on 21 metals, its reflectance near 633 nm missed the measured one by 4 percentage points in the median, but by 19 to 28 in copper, TiN and AuAl₂, and in an earlier test by 38 in VN."}, "notes": ["The spectrum is that of independent particles, without local fields or spin–orbit coupling. The free electrons' damping isn't calculated, but taken as 0.1 eV. The transitions between bands are smeared by 0.1 eV, and their lifetimes, which would smooth peaks and dips, are left out.", "A reflectance is a flat surface's at normal incidence, and the colour is that of its mirror reflection in daylight. They and ε are means over polarisations. The film is free-standing and has that mean ε, and the sunlight is AM1.5G. The sphere is far smaller than the wavelength, and a value for a range is a mean over photon energy.", "The lowest plasmon is taken as the first energy at which ε₁ rises through zero with an ε₂ under 2, or under 5 if that zero is sharp. The strongest peak of energy loss can lie far higher. Over 8 eV ε₁ often grazes zero, so the plasmon can be many eV wide, and another zero could have counted. Its energy hasn't been tested against measurement."], "values": {"unscreened_plasma_energy_of_free_electrons_eV": 2.14, "least_unscreened_plasma_energy_over_polarisations_eV": 1.71, "polarisation_of_plasmon_and_onset": "along a", "lowest_plasmon_eV": 17.02, "interband_onset_eV": null, "reflectance_percent": {"450 nm": 40, "550 nm": 41, "633 nm": 48, "650 nm": 49}, "permittivity_at_633_nm": {"ε1": -0.15, "ε2": 14}, "interband_ε2": {"0.5 eV": 61, "0.75 eV": 46, "1 eV": 32, "1.25 eV": 27, "1.5 eV": 19, "2 eV": 13, "3 eV": 11, "5 eV": 8.8}, "plasmonic_quality_−ε1/ε2_at_633_nm": 0.01, "colour_CIELAB": {"L*": 71, "a*": 3, "b*": 2, "C*": 4}, "sunlight_absorbed_by_an_opaque_piece_percent": 48, "daylight_through_a_10_nm_film_percent": 35, "width_of_hyperbolic_range_eV": 0.0, "absorption_of_a_small_sphere_in_water_um2_per_um3": {"400 to 700 nm": 17, "700 to 1350 nm": 6.5}, "mean_interband_ε2_from_800_to_2500_nm": 35}, "structure": {"cell": {"a": 5.338, "b": 5.688, "c": 9.919}, "sites": [["Zr", "4g", 0.2322, 0.1668, 0], ["Zr", "8h", 0.2469, 0.1712, 0.3349], ["C", "4e", 0, 0, 0.168], ["O", "2c", 0, 0.5, 0]], "relaxed_in": "r²SCAN", "starting_structure": "a calculated one from the Alexandria database"}, "ground_state": {"method": "r²SCAN", "program": "dft", "energy_above_hull_meV_per_atom": 69, "magnetic_order": "none"}, "notes_on_the_results": {"notes": ["The free electrons' plasma energy is 2.14 eV (2.5 along a, 2.1 along b and 1.7 along c). The plasmon is given for light polarised along a, where the crystal conducts best. That polarisation's ε₁ first rises through zero at 0.55 eV, but with an ε₂ of 51 that is too damped to count as a plasmon. The lowest zero that is sharp, or has little loss, is the plasmon at 17.02 eV.", "For light polarised along a, the ε₂ of the transitions between bands is already over 1 at 0.3 eV, the lowest energy that is looked at, so no onset is given. A clear window, in which it stays under 1 just above the plasmon, is looked for only where the plasmon lies under 5 eV.", "At 633 nm, by axis, ε is 0.20 + 13i along a, 1.5 + 13i along b and −2.1 + 14i along c. Depending on the polarisation, it reflects 46% along a, 45% along b and 51% along c, a contrast of 6 points.", "The absorption of a small sphere of it in water has no strong, clear peak between 0.5 and 5 eV, but rises to 51 μm² per μm³ by 5 eV. The sphere's plasmon needs ε₁ near −3.5 and a small ε₂.", "From 4.56 eV to 5.29 eV, ε₁ is negative for one polarisation and positive for another, and that is the widest of several such stretches. But to count as hyperbolic it has to be larger in size than ε₂ in both, and no such range is 0.05 eV wide. Within that stretch it comes nearest at 4.80 eV, where ε is 1.4 + 8.2i along a, 0.28 + 9.1i along b and −0.84 + 9.3i along c."]}, "run_times": {"this_property": ["r²SCAN single point with independent-particle optics (18 atoms, 192 k-points, 150 empty bands): 65 min on 16 vCPUs (AMD EPYC)."]}}